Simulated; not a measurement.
{"formula": "Ca2LaCu2GaO7", "space_group": "P1", "property": "refractive index and optical absorption", "method": {"name": "r²SCAN by independent particles, moved to HSE06's gap, without excitons, local fields, phonons or spin–orbit coupling", "program": "dft", "known_error": "We have no test on magnets, and in our tests on 54 other crystals with direct gaps over 1.2 eV, it missed the refractive index measured below the gap by 3% on average."}, "notes": ["The onsets share the error of HSE06's gap. In our tests on nine magnetic oxides of copper, HSE06's gap was always wider than the measured one, by 1.4 eV on average.", "Coordinates of k are in the reciprocal axes of the conventional cell.", "The remaining notes are on the crystal's structure and ground state.", "r²SCAN can choose the wrong magnetic order, or give one to a crystal that really has none."], "caution": "Some of these results are doubtful; see the notes after them.", "values": {"refractive_index_at_long_wavelengths": 2.16, "electronic_permittivity": 4.66, "refractive_index_at_589_nm": 2.3, "refractive_index_at_589_nm_by_polarisation": {"perpendicular to the ab plane": 1.98, "at 8° from a": 2.43, "at 7° from b": 2.47}, "birefringence_at_long_wavelengths": 0.348, "birefringence_at_589_nm": 0.493, "abbe_number": null, "onset_of_direct_absorption_at_1_per_μm_eV": 3.06, "onset_above_band_gap_eV": 0.68, "onset_of_direct_absorption_at_10_per_μm_eV": 3.42, "direct_absorption_at_589_nm_per_μm": 0, "efficiency_of_an_ideal_solar_cell_0.5_μm_thick_by_direct_absorption_percent": 2.9}, "structure": {"cell": {"a": 5.371, "b": 5.513, "c": 11.736, "alpha": 77.29, "beta": 77.12, "gamma": 89.91}, "sites": [["Ca", "1a", 0, 0, 0], ["Ca", "1a", 0.154, 0.1003, 0.7133], ["Ca", "1a", 0.4985, 0.4307, 0.0025], ["Ca", "1a", 0.8073, 0.809, 0.3926], ["La", "1a", 0.3151, 0.2525, 0.4012], ["La", "1a", 0.6662, 0.6147, 0.7042], ["Cu", "1a", 0.0884, 0.5373, 0.8578], ["Cu", "1a", 0.2481, 0.6929, 0.5488], ["Cu", "1a", 0.5872, 0.0343, 0.8571], ["Cu", "1a", 0.7468, 0.1981, 0.5506], ["Ga", "1a", 0.3807, 0.8074, 0.1943], ["Ga", "1a", 0.8852, 0.443, 0.195], ["O", "1a", 0.0287, 0.7534, 0.1994], ["O", "1a", 0.0471, 0.3671, 0.0571], ["O", "1a", 0.3462, 0.7815, 0.854], ["O", "1a", 0.3437, 0.2894, 0.8347], ["O", "1a", 0.3898, 0.8619, 0.3416], ["O", "1a", 0.4703, 0.962, 0.563], ["O", "1a", 0.5274, 0.474, 0.5346], ["O", "1a", 0.5315, 0.4925, 0.1954], ["O", "1a", 0.5433, 0.0115, 0.0569], ["O", "1a", 0.8484, 0.7953, 0.8506], ["O", "1a", 0.841, 0.3002, 0.8411], ["O", "1a", 0.8806, 0.2387, 0.3416], ["O", "1a", 0.9772, 0.9243, 0.5566], ["O", "1a", 1.0184, 0.4171, 0.5588]], "relaxed_in": "r²SCAN", "starting_structure": "a calculated one from the Materials Project"}, "ground_state": {"method": "r²SCAN", "program": "dft", "energy_above_hull_meV_per_atom": 39, "magnetic_order": "ferrimagnetic"}, "notes_on_the_results": {"notes": ["Every transition is moved up by 2.18 eV, which makes the least direct gap 3.06 eV, as in HSE06. The band gap in HSE06 is 2.38 eV, and without phonons nothing is absorbed between the two.", "The transition across r²SCAN's least direct gap, at the zone-boundary point k = (0, 0.5, 0), is forbidden or nearly so: its Kane energy 2|p|²/m is under 0.01 eV. The first transition at that point whose mean Kane energy is 1 eV or more lies 0.41 eV higher.", "The polarisations' onsets lie close together: their spread, from where one reaches 1 per μm to where all do, is 0.03 eV.", "Up to 10 eV, the mean ε₂, smoothed by 0.1 eV, has a peak of 11 at 3.6 eV.", "The mean index rises by 0.1541 from 656 to 486 nm, for an Abbe number of 8.5, which doesn't count, since with phonons the crystal would absorb some of that light across its indirect gap.", "Sunlight (AM1.5G) offers 7.7 mA/cm² above the band gap of 2.38 eV, of which a film 500 nm thick on a mirror, with no reflection at its front, absorbs 1.5 by direct transitions. With only the radiative loss of a perfect absorber with that gap, a film's efficiency would be 2.9%. With so indirect a gap a real film also absorbs with a phonon's help, as silicon does, and could be far more efficient. That is as uncertain as the absorption near the edge.", "The shift exceeds the gap that it corrects, so the strength of the absorption near the edge is uncertain. Where that absorption is strong, the index is uncertain too, even at long wavelengths. In a magnet one shift for all transitions is crude, and those within an ion's own shell, which colour many such crystals, are missing. r²SCAN misplaces the f levels of La, so the transitions from or to them are unreliable.", "The remaining notes are on the crystal's structure and ground state.", "Learned potentials relaxed some other structures of this formula and put them higher, and DFT didn't calculate them, so one may still be lower.", "Its opposed Cu moments are equal, as in an antiferromagnet, and it counts as ferrimagnetic only because no symmetry relates their sites.", "Without a U, the gap in r²SCAN of a compound with moments on an open d shell can be several times too narrow."]}, "run_times": {"this_property": ["HSE06 single point with band energies (26 atoms, 32 k-points, bands at 5 k-points, spin-polarised): 2.3 min on 16 vCPUs (AMD EPYC).", "r²SCAN single point with independent-particle optics (26 atoms, 324 k-points, 242 bands, k·p interpolation between the k-points, spin-polarised): 10 min on 16 vCPUs (AMD EPYC).", "r²SCAN single point with independent-particle optics (26 atoms, 324 k-points, 1 k-point for the optics, 77 empty bands, spin-polarised): 5.8 min on 16 vCPUs (AMD EPYC).", "Together these used 4.9 vCPU-hours."]}}